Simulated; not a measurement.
{"formula": "La3Pd2Sn4", "space_group": "C2/m", "property": "Mössbauer parameters", "of": {"nucleus": "119Sn"}, "method": {"name": "r²SCAN", "program": "dft", "known_error": "In our tests its isomer shifts missed 27 measured ones by 0.12 mm/s on average, and its splittings were typically a quarter off, and too large for tin(II)."}, "notes": ["The parameters are for atoms at rest. Velocities are for the γ ray of 23.87 keV. The splitting has the sign of eQVzz, for the excited level's tabulated quadrupole moment Q of −132 mb (Stone, IAEA, INDC(NDS)-0833, 2021). A site's number counts its element's sites in the structure's order.", "The isomer shift is against CaSnO₃ or SnO₂, from the density at the nucleus by a straight line that is fitted to the measured shifts of 27 sites. How well it ranks similar crystals hasn't been tested.", "Spin–orbit coupling is left out, which can move the gradients at and beside Sn. In our tests it moved some heavy elements' by next to nothing, and Bi's in Bi₂Se₃ by over half.", "Where the asymmetry is near 1, the signs and Vzz's axis say little."], "values": {"sites": {"Sn1": {"isomer_shift_mm_per_s": 1.79, "quadrupole_splitting_mm_per_s": -1.08, "Vzz_1e21_V_per_m2": 12.0, "asymmetry": 0.72, "Vzz_axis": "at 66° to its shortest bond (to Pd)"}, "Sn2": {"isomer_shift_mm_per_s": 1.92, "quadrupole_splitting_mm_per_s": -1.29, "Vzz_1e21_V_per_m2": 13.9, "asymmetry": 0.89, "Vzz_axis": "along b"}}, "mean_isomer_shift_mm_per_s": 1.86}, "structure": {"cell": {"a": 11.914, "b": 4.702, "c": 9.068, "beta": 103.67}, "sites": [["La", "2a", 0, 0, 0], ["La", "4i", 0.3394, 0, 0.3424], ["Pd", "4i", 0.4024, 0, 0.7248], ["Sn", "4i", 0.0629, 0, 0.3843], ["Sn", "4i", 0.2723, 0, 0.9199]], "relaxed_in": "r²SCAN", "starting_structure": "a calculated one from the Alexandria database"}, "ground_state": {"method": "r²SCAN", "program": "dft", "energy_above_hull_meV_per_atom": 19, "magnetic_order": "none"}, "notes_on_the_results": {"notes": ["By Löwdin's projections, Sn1's valence shell holds 1.35 s and 3.04 p electrons, of which the p orbital along the axis of Vzz holds 0.89 electrons, and the two across it 1.08 each on average; Sn2's valence shell holds 1.37 s and 2.93 p electrons, of which the p orbital along the axis of Vzz holds 0.83 electrons, and the two across it 1.05 each on average. These counts move charge from anions to cations, so they compare only between sites with like neighbours, and to about 0.03 electron. In our tests such counts followed large changes of a gradient, but not always those of about 10%. In a few test crystals an s electron was worth about +3.6 mm/s of shift, and a p electron −0.4."]}, "run_times": {"this_property": ["r²SCAN single point with electric field gradients, 2 runs (9 atoms): 22 s (784 k-points) and 71 s (1,728 k-points) on 16 vCPUs (AMD EPYC).", "r²SCAN single point (9 atoms, 432 k-points): 22 s on 16 vCPUs (AMD EPYC).", "Together these used 31 vCPU-minutes."]}}